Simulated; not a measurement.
{"formula": "TlI", "space_group": "Pm-3m", "property": "relaxed structure and ground state", "method": {"name": "BLYP", "program": "dft", "in_general": "The crystal is relaxed with density functional theory in a plane-wave PAW code, using BLYP, a GGA functional, with spin. DFT starts from a learned potential's guess (PET-MAD or PET-OMat) where that lies near the starting structure, and from the starting structure too where the guess goes far. A few collinear magnetic orders are tried wherever a moment survives, and the relaxation keeps the starting symmetry unless such an order lowers it. All this is at 0 K, for perfectly ordered crystals, without zero-point energy, spin–orbit coupling, a Hubbard U or long-range dispersion forces.", "caveats": ["Spin–orbit coupling, which is left out, may narrow this gap. In our tests on 202 insulators with thallium, pooled over methods from PBE and r²SCAN to hybrids and G₀W₀, it took 0.15 eV off the gap in the median, and up to 1.0."]}, "structure": {"cell": {"a": 4.454}, "sites": [["Tl", "1a", 0, 0, 0], ["I", "1b", 0.5, 0.5, 0.5]], "relaxed_in": "BLYP", "starting_structure": "a calculated one from the Materials Project", "before_relaxation": {"space_group": "Pm-3m", "cell": {"a": 4.238}, "sites": [["Tl", "1a", 0, 0, 0], ["I", "1b", 0.5, 0.5, 0.5]]}}, "values": {"volume_Å3_per_atom": 44.17, "density_g_per_cm3": 6.23, "formation_energy_eV_per_atom": -0.685, "band_gap_eV": 2.1, "least_direct_gap_eV": 2.23, "magnetic_order": "none"}, "notes_on_the_results": {"notes": ["Relaxed TlI: space group Pm-3m, 2 atoms in the primitive cell, 44.17 Å³ per atom, 6.23 g/cm³", "Neighbours: Tl has 8 I at 3.86 Å [TlI₈ cube]. I has 8 Tl at 3.86 Å.", "Formation energy: −0.685 eV per atom, from hcp Tl (space group P6_3/mmc) and solid I₂ (space group Cmce).", "Magnetism: no moments survive from a start with parallel spins.", "Band gap (BLYP): 2.10 eV, indirect, from a point near k = (0.19, 0.15, 0.15) to X. The least direct gap is 2.23 eV, at X. Spin–orbit coupling, which is left out, may narrow this gap. In our tests on 202 insulators with thallium, pooled over methods from PBE and r²SCAN to hybrids and G₀W₀, it took 0.15 eV off the gap in the median, and up to 1.0. Here k is in the reciprocal axes of the conventional cell."]}, "run_times": {"this_calculation": ["BLYP single point (2 atoms, 108 k-points, spin-polarised): 3 s on 4 vCPUs (Intel Xeon).", "BLYP relaxation, 2 runs (2 atoms): 5 s (500 k-points, 4 steps) and 22 s (108 k-points, 8 steps) on 4 vCPUs (Intel Xeon).", "BLYP single point with band energies, 3 runs (2 atoms, 5×5×5 k-mesh): from 2 s (bands at 30 k-points) to 4 s (bands at 52 k-points) on 4 vCPUs (Intel Xeon), summing to 9 s.", "Together these used 2.6 vCPU-minutes."]}}